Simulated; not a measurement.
{"material": "amorphous SiO₂/largely crystalline HfO₂ with an oxide layer of 75% Ga and 25% Sn", "family": "dipole layers between amorphous silica and largely crystalline hafnia", "design": {"dopant": "Ga", "codopant": "Sn", "share": 25}, "added_cations_1e14_per_cm2": {"Ga": 5.44, "Sn": 1.81}, "method": "Learned potentials made this structure. NEP89 quenched the two films, and PET-MAD relaxed them, and then, with every mass set to 25 u, melted the middle of the stack at 5000 K, held it at 3200 K for 4.5 ps, cooled it to 1400 K in 9 ps and then to 100 K, and relaxed it. r²SCAN at 500 eV (PAW, Γ point, dipole correction) then relaxed it for up to 12 steps, towards 0.12 eV/Å. Atoms tagged 0 stayed where the potentials put them, and those tagged 2 moved as one body. The undoped stacks' and crystalline oxides' values were calculated beforehand in the DFT code, with the same PAW files. A threshold shift is the vacuum step of a blank, which is the same stack with a layer of HfO₂, less this stack's.", "check_against_measurements": "This method missed its check: for six elements, differences between mean shifts were 0.32 V off, where 0.25 was allowed and predicting no change gives 0.44. That supports a large change's direction, and not its size. The other quantities are unchecked. No measured shift was compared for Ga. No measured shift was compared for Sn.", "limits": "There is no silicon channel, gate metal or fixed charge, and the layer was put at the interface by hand. The potentials have no explicit long-range electrostatics. PET-MAD's energies favour large dipoles more than r²SCAN's do, so it probably exaggerates differences between layers. The slab's free faces can set its gap. The melt's height is fixed by an assumed volume for each oxide, which the added thickness mostly repeats.", "note": "This is one small glass. Its step scatters from glass to glass by 0.6 to 1.2 V, depending on the layer, so only the mean of many is a prediction. A state's shares are as the DFT code divides it among the atoms, and another division would give other shares.", "zero_of_the_shifts": "The blank only adds HfO₂ to HfO₂, which should shift nothing, yet its vacuum step lies 0.26 ± 0.05 V from that of the stack with no layer, for an unknown cause. So the zero of these shifts is unsure by about that much, and those from the blank were mostly more negative than the measured ones.", "threshold_shift_of_all_cells_V": {"mean": 0.078, "standard_error": 0.067, "cells": 119, "mean_from_the_stack_with_no_layer": 0.344}, "r2SCAN": {"vacuum_step_hafnia_less_silica_eV": -1.77, "slab_gap_eV": 3.401, "highest_filled_state_shares": {"O": 0.94, "Si": 0.0, "Hf": 0.01, "Sn": 0.0, "Ga": 0.04}, "lowest_empty_state_shares": {"O": 0.56, "Si": 0.05, "Hf": 0.06, "Sn": 0.19, "Ga": 0.14}, "threshold_shift_V": 0.352, "largest_force_left_eV_per_angstrom": 0.049, "dopants": {"Ga": {"effective_coordination_number": 4.49, "oxygen_bond_angstrom": 1.916, "share_of_its_oxygens_on_Si": 0.3, "share_of_its_oxygens_on_Hf": 0.65}, "Sn": {"effective_coordination_number": 5.38, "oxygen_bond_angstrom": 2.031, "share_of_its_oxygens_on_Si": 0.55, "share_of_its_oxygens_on_Hf": 0.64}}, "Si_O_Si_bridges": 41, "oxygens_on_one_Si": 14, "O_O_bonds": 0}, "structure_from_the_learned_potentials": {"cell_angstrom": [10.5, 10.5, 29.0], "elements": "O O O O O O Si O O O O O Si Si O O Si O O Si O O Si Si O O O Si O Si Si O O O O O Si O O O Si O O Si Si Si O Si Si Si Si Si O O Si Si O O O O O Si O O Si O O O O O O O Hf O Hf Hf O Hf Hf Hf O Hf O O O O O O O Hf Hf O Hf Hf O O O O Hf O O O Hf O O O O Hf O O O O O Hf O O O Hf Hf Hf O Hf O O O Hf Hf O O O O O O O O O O Hf Hf O O O Hf O O O O O O O O Sn Ga O Ga O Ga Ga Sn O O Ga O Ga O", "tags": "110111010000111101000011111101010110011010100010111110011111100110000001211121212222122121212111212211212112111221112111122221221122122221211122111111111111111111111", "positions_angstrom": [[8.809, 1.536, 11.587], [5.467, 8.601, 13.167], [5.738, 10.232, 6.387], [2.96, 9.405, 13.094], [10.052, 3.786, 13.076], [4.565, 1.389, 10.511], [6.43, 6.566, 7.615], [10.285, 5.993, 11.522], [1.25, 0.537, 7.5], [0.655, 1.933, 5.38], [3.642, 8.702, 6.825], [6.142, 5.999, 9.137], [4.449, 2.864, 14.124], [5.215, 6.93, 10.109], [10.054, 1.346, 9.172], [6.423, 0.063, 11.823], [0.728, 7.141, 8.016], [2.229, 1.89, 9.537], [9.621, 7.134, 5.469], [8.644, 1.46, 8.354], [10.139, 5.967, 7.774], [3.02, 0.403, 5.707], [3.736, 5.681, 12.557], [7.788, 8.549, 15.975], [8.067, 5.536, 12.794], [6.511, 2.716, 11.604], [4.0, 8.668, 15.412], [1.641, 2.659, 15.562], [0.461, 9.756, 5.274], [4.03, 8.464, 13.811], [0.999, 1.764, 8.537], [4.812, 6.041, 11.411], [2.16, 6.698, 7.364], [1.074, 7.155, 9.595], [8.738, 4.042, 10.761], [4.944, 6.432, 6.901], [1.363, 0.512, 5.884], [7.642, 2.321, 9.272], [8.011, 8.49, 12.479], [7.773, 0.113, 8.128], [3.37, 0.728, 9.699], [8.379, 9.39, 5.958], [1.061, 8.3, 11.851], [7.14, 9.61, 7.015], [4.124, 10.233, 6.764], [3.674, 7.267, 7.536], [4.659, 1.652, 13.084], [10.28, 2.947, 6.364], [1.097, 6.837, 11.176], [6.556, 8.954, 12.016], [1.814, 9.735, 11.963], [7.931, 2.654, 10.82], [4.598, 4.762, 16.817], [0.056, 8.493, 7.421], [9.87, 8.713, 5.968], [5.556, 1.417, 11.757], [0.817, 0.413, 12.381], [2.312, 5.904, 11.801], [5.715, 2.72, 15.184], [1.453, 1.849, 16.966], [8.633, 1.2, 14.74], [9.252, 5.818, 6.417], [8.962, 2.128, 6.902], [6.008, 8.233, 10.651], [9.277, 4.852, 12.03], [9.746, 4.379, 5.774], [3.961, 7.389, 9.131], [6.796, 8.162, 7.678], [7.65, 5.815, 6.823], [4.055, 0.388, 8.258], [0.745, 3.134, 7.68], [2.646, 10.048, 10.565], [5.194, 6.794, 22.195], [9.008, 4.318, 19.448], [7.072, 0.698, 19.002], [0.121, 7.68, 16.37], [5.193, 2.91, 23.669], [7.109, 7.849, 19.352], [3.443, 4.206, 23.299], [10.31, 2.577, 19.391], [1.694, 2.91, 23.671], [6.945, 9.457, 23.296], [10.444, 0.427, 21.91], [6.943, 2.956, 21.714], [6.887, 3.175, 17.877], [5.196, 8.162, 23.667], [5.193, 0.102, 23.721], [5.591, 0.987, 17.066], [3.442, 2.955, 21.714], [3.724, 6.548, 16.197], [3.444, 9.456, 23.296], [8.3, 9.652, 19.789], [6.941, 4.206, 23.299], [10.431, 5.894, 19.21], [5.964, 9.514, 18.855], [3.239, 6.449, 18.228], [3.444, 0.428, 21.907], [5.304, 7.419, 17.179], [8.692, 6.792, 22.197], [10.447, 8.206, 21.71], [1.768, 9.546, 19.876], [8.488, 1.869, 20.081], [10.444, 9.454, 23.298], [1.783, 1.786, 20.008], [3.445, 5.678, 21.91], [1.877, 7.053, 15.976], [3.611, 2.342, 18.134], [1.693, 6.792, 22.194], [9.908, 5.749, 17.298], [1.227, 4.223, 19.308], [5.69, 1.826, 20.006], [8.694, 8.161, 23.668], [8.693, 0.103, 23.726], [6.902, 3.803, 19.783], [6.649, 9.707, 15.621], [0.97, 9.794, 16.797], [10.444, 2.954, 21.717], [10.014, 0.728, 16.488], [10.232, 9.144, 19.818], [3.073, 3.427, 19.649], [9.287, 9.166, 15.658], [5.195, 1.543, 22.196], [3.445, 8.205, 21.712], [1.693, 5.352, 23.722], [5.193, 5.352, 23.723], [3.163, 7.998, 19.567], [1.693, 1.542, 22.198], [8.695, 2.911, 23.671], [7.893, 8.125, 17.53], [5.095, 7.222, 20.032], [8.69, 5.352, 23.725], [6.942, 5.678, 21.909], [1.616, 6.814, 20.173], [6.947, 8.207, 21.711], [1.693, 8.16, 23.665], [6.946, 0.43, 21.908], [1.694, 0.101, 23.724], [2.043, 0.388, 18.283], [10.442, 4.206, 23.3], [10.446, 0.512, 18.746], [4.876, 4.387, 19.704], [8.917, 7.06, 20.117], [8.696, 1.543, 22.2], [10.441, 5.678, 21.911], [0.147, 7.854, 18.399], [3.448, 9.448, 18.067], [8.479, 4.183, 15.473], [6.911, 5.747, 18.883], [1.189, 4.18, 15.437], [10.023, 6.647, 14.57], [3.176, 2.514, 15.07], [9.903, 1.624, 13.171], [10.05, 4.788, 14.838], [3.763, 6.782, 13.821], [5.091, 5.839, 18.469], [8.116, 0.688, 17.249], [8.402, 7.097, 13.625], [7.027, 1.144, 15.713], [5.12, 9.454, 16.973], [7.38, 7.294, 15.096], [9.728, 2.698, 17.5], [8.61, 4.177, 17.246], [0.592, 1.653, 14.78], [5.094, 2.915, 17.055], [4.107, 4.277, 13.323]]}, "structure_after_r2SCAN": {"cell_angstrom": [10.5, 10.5, 29.0], "elements": "O O O O O O Si O O O O O Si Si O O Si O O Si O O Si Si O O O Si O Si Si O O O O O Si O O O Si O O Si Si Si O Si Si Si Si Si O O Si Si O O O O O Si O O Si O O O O O O O Hf O Hf Hf O Hf Hf Hf O Hf O O O O O O O Hf Hf O Hf Hf O O O O Hf O O O Hf O O O O Hf O O O O O Hf O O O Hf Hf Hf O Hf O O O Hf Hf O O O O O O O O O O Hf Hf O O O Hf O O O O O O O O Sn Ga O Ga O Ga Ga Sn O O Ga O Ga O", "tags": "110111010000111101000011111101010110011010100010111110011111100110000001211121212222122121212111212211212112111221112111122221221122122221211122111111111111111111111", "positions_angstrom": [[8.814, 1.846, 11.56], [5.387, 8.943, 12.982], [5.738, 10.232, 6.387], [2.839, 9.682, 13.109], [9.966, 4.126, 13.04], [4.52, 1.621, 10.47], [6.43, 6.566, 7.615], [10.234, 6.272, 11.522], [1.25, 0.537, 7.5], [0.655, 1.933, 5.38], [3.642, 8.702, 6.825], [6.142, 5.999, 9.137], [4.472, 3.198, 14.053], [5.259, 7.032, 10.076], [10.056, 1.329, 9.171], [6.422, 0.324, 11.64], [0.728, 7.141, 8.016], [2.238, 1.978, 9.492], [9.621, 7.134, 5.469], [8.644, 1.46, 8.354], [10.139, 5.967, 7.774], [3.02, 0.403, 5.707], [3.718, 6.005, 12.564], [7.77, 9.082, 15.87], [7.988, 5.88, 12.751], [6.488, 2.984, 11.478], [4.07, 9.1, 15.324], [1.666, 3.118, 15.46], [0.461, 9.756, 5.274], [4.012, 8.811, 13.738], [0.999, 1.764, 8.537], [4.828, 6.278, 11.44], [2.16, 6.698, 7.364], [1.074, 7.279, 9.58], [8.662, 4.338, 10.703], [4.944, 6.432, 6.901], [1.363, 0.512, 5.884], [7.692, 2.43, 9.22], [7.978, 8.795, 12.374], [7.773, 0.113, 8.128], [3.389, 0.84, 9.673], [8.379, 9.39, 5.958], [0.956, 8.587, 11.791], [7.14, 9.61, 7.015], [4.124, 10.233, 6.764], [3.674, 7.267, 7.536], [4.736, 1.951, 13.056], [10.28, 2.947, 6.364], [1.05, 7.1, 11.176], [6.531, 9.213, 11.86], [1.743, 9.998, 11.935], [7.926, 2.908, 10.736], [4.603, 5.301, 16.767], [0.056, 8.493, 7.421], [9.87, 8.713, 5.968], [5.556, 1.68, 11.673], [0.79, 0.724, 12.33], [2.288, 6.239, 11.842], [5.741, 3.188, 15.11], [1.43, 2.433, 16.914], [8.635, 1.701, 14.693], [9.252, 5.818, 6.417], [8.962, 2.128, 6.902], [6.038, 8.387, 10.526], [9.176, 5.161, 11.982], [9.746, 4.379, 5.774], [3.961, 7.389, 9.131], [6.796, 8.162, 7.678], [7.65, 5.815, 6.823], [4.055, 0.388, 8.258], [0.745, 3.134, 7.68], [2.656, 10.199, 10.571], [5.148, 7.459, 22.135], [8.974, 4.923, 19.333], [7.024, 1.305, 18.941], [0.103, 8.206, 16.273], [5.147, 3.575, 23.608], [7.074, 8.451, 19.263], [3.397, 4.871, 23.238], [10.282, 3.17, 19.327], [1.648, 3.575, 23.611], [6.898, 10.122, 23.236], [10.398, 1.092, 21.85], [6.897, 3.621, 21.654], [6.85, 3.703, 17.842], [5.15, 8.827, 23.606], [5.147, 0.767, 23.66], [5.55, 1.519, 17.006], [3.395, 3.62, 21.653], [3.707, 7.063, 16.171], [3.397, 10.121, 23.236], [8.266, 10.266, 19.709], [6.895, 4.871, 23.238], [10.404, 6.503, 19.145], [5.926, 10.11, 18.791], [3.195, 6.985, 18.203], [3.397, 1.093, 21.846], [5.27, 7.973, 17.186], [8.645, 7.457, 22.136], [10.401, 8.872, 21.65], [1.738, 10.145, 19.799], [8.444, 2.497, 20.019], [10.398, 10.119, 23.237], [1.75, 2.411, 19.945], [3.398, 6.344, 21.849], [1.877, 7.611, 15.91], [3.592, 2.945, 18.074], [1.647, 7.457, 22.134], [9.936, 6.317, 17.215], [1.183, 4.835, 19.25], [5.646, 2.431, 19.964], [8.648, 8.826, 23.607], [8.647, 0.768, 23.665], [6.867, 4.401, 19.719], [6.624, 10.243, 15.53], [0.943, 10.378, 16.748], [10.398, 3.619, 21.656], [9.982, 1.292, 16.446], [10.197, 9.739, 19.727], [3.037, 4.045, 19.564], [9.272, 9.68, 15.558], [5.148, 2.208, 22.136], [3.398, 8.87, 21.651], [1.647, 6.017, 23.661], [5.147, 6.017, 23.663], [3.123, 8.596, 19.496], [1.647, 2.207, 22.138], [8.649, 3.576, 23.611], [7.847, 8.713, 17.445], [5.05, 7.834, 19.984], [8.644, 6.017, 23.664], [6.896, 6.343, 21.848], [1.558, 7.458, 20.114], [6.901, 8.872, 21.65], [1.647, 8.825, 23.605], [6.9, 1.095, 21.848], [1.648, 0.766, 23.664], [2.025, 0.967, 18.213], [10.396, 4.871, 23.24], [10.426, 1.111, 18.688], [4.846, 4.988, 19.681], [8.891, 7.69, 20.047], [8.649, 2.208, 22.139], [10.395, 6.343, 21.85], [0.113, 8.443, 18.304], [3.414, 10.011, 17.965], [8.463, 4.73, 15.429], [6.881, 6.338, 18.838], [1.241, 4.643, 15.264], [10.008, 7.095, 14.493], [3.2, 2.851, 15.008], [9.913, 1.994, 13.119], [10.06, 5.236, 14.763], [3.779, 7.124, 13.815], [5.055, 6.431, 18.458], [8.079, 1.245, 17.187], [8.364, 7.453, 13.568], [7.01, 1.669, 15.646], [5.104, 9.994, 16.901], [7.36, 7.801, 15.029], [9.704, 3.265, 17.437], [8.607, 4.761, 17.198], [0.612, 2.095, 14.712], [5.083, 3.46, 16.988], [4.059, 4.582, 13.278]]}, "run_times": ["melt and quench of 2 cells with the learned potential PET-MAD, 64 runs (165 atoms): 4,170 to 7,216 s each on 4 vCPUs (AMD EPYC).", "r²SCAN relaxation, 128 runs (165 atoms): 129 to 1,462 s each on 16 vCPUs (AMD EPYC, Intel Xeon).", "HSE06 single point, 4 runs (165 atoms): 573 to 1,313 s each on 16 vCPUs (AMD EPYC, Intel Xeon)."]}